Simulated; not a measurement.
{"formula": "Hf3NbC2As2", "space_group": "P3m1", "property": "optical response and colour of a metal", "method": {"name": "r²SCAN", "program": "our DFT code", "known_error": "In our tests on 21 metals, its reflectance near 633 nm missed the measured one by 4 percentage points in the median, but by 19 to 28 in copper, TiN and AuAl₂, and in an earlier test by 38 in VN."}, "notes": ["The spectrum is that of independent particles, without local fields or spin–orbit coupling. The free electrons' damping isn't calculated, but taken as 0.1 eV. The transitions between bands are smeared by 0.1 eV, and their lifetimes, which would smooth peaks and dips, are left out.", "A reflectance is a flat surface's at normal incidence, and the colour is that of its mirror reflection in daylight. They and ε are means over polarisations. The film is free-standing and has that mean ε, and the sunlight is AM1.5G. The sphere is far smaller than the wavelength, and a value for a range is a mean over photon energy. The dip is the lowest clear local minimum from 390 to 750 nm, and its place is only rough.", "The lowest plasmon is taken as the first energy at which ε₁ rises through zero with an ε₂ under 2, or under 5 if that zero is sharp. The strongest peak of energy loss can lie far higher. Over 8 eV ε₁ often grazes zero, so the plasmon can be many eV wide, and another zero could have counted. Its energy hasn't been tested against measurement."], "structure": {"cell": {"a": 3.404, "c": 12.272}, "sites": [["Hf", "1a", 0, 0, 0], ["Hf", "1a", 0, 0, 0.3047], ["Hf", "1b", "1/3", "2/3", 0.5065], ["Nb", "1b", "1/3", "2/3", 0.8075], ["C", "1c", "2/3", "1/3", 0.4055], ["C", "1c", "2/3", "1/3", 0.9027], ["As", "1a", 0, 0, 0.6617], ["As", "1b", "1/3", "2/3", 0.1528]], "relaxed_in": "r²SCAN", "starting_structure": "a calculated one from the Open Quantum Materials Database"}, "values": {"unscreened_plasma_energy_of_free_electrons_eV": 3.37, "least_unscreened_plasma_energy_over_polarisations_eV": 2.73, "polarisation_of_plasmon_and_onset": "across c", "lowest_plasmon_eV": 20.5, "interband_onset_eV": null, "reflectance_percent": {"450 nm": 39, "550 nm": 43, "633 nm": 51, "650 nm": 51}, "permittivity_at_633_nm": {"ε1": 2.4, "ε2": 18}, "dip_in_reflectance": {"wavelength_nm": 440, "reflectance_percent": 39}, "interband_ε2": {"0.5 eV": 45, "0.75 eV": 21, "1 eV": 23, "1.25 eV": 23, "1.5 eV": 22, "2 eV": 17, "3 eV": 12, "5 eV": 10}, "colour_CIELAB": {"L*": 73, "a*": 4, "b*": 6, "C*": 7}, "sunlight_absorbed_by_an_opaque_piece_percent": 49, "daylight_through_a_10_nm_film_percent": 31, "width_of_hyperbolic_range_eV": 0.0, "absorption_of_a_small_sphere_in_water_um2_per_um3": {"400 to 700 nm": 14, "700 to 1350 nm": 5.4}, "mean_interband_ε2_from_800_to_2500_nm": 25}, "ground_state": {"method": "r²SCAN", "program": "our DFT code", "energy_above_hull_meV_per_atom": 17, "magnetic_order": "none"}, "repeats": [{"of": "a metal's optical spectrum", "report": ["Where the record gives no value, any figure that this repeat has for it isn't a value either.", "Optical spectrum by independent particles, in VASP with r²SCAN, on the structure that r²SCAN relaxed in our DFT code, without local fields or spin–orbit coupling. It takes from our DFT code what the highest bands add to ε₁. The free electrons' damping isn't calculated, but taken as 0.1 eV. VASP smears the transitions by 0.25 eV, against 0.1 in our DFT code, so more of the lowest ones' absorption can show at 0.5 eV.", "The free electrons' plasma energy is 3.22 eV (3.5 across c and 2.4 along c). The plasmon is given for light polarised across c, where the crystal conducts best. That polarisation's ε₁ first rises through zero at 1.14 eV, but with an ε₂ of 25 that is too damped to count as a plasmon. The lowest zero that is sharp, or has little loss, is the plasmon at 20.24 eV.", "The transitions between bands give a mean ε₂ of 53 at 0.5 eV, 24 at 1 eV, 16 at 2 eV, 13 at 3 eV and 10 at 5 eV. Up to 8 eV, it has a peak of 15 at 3.8 eV. For light polarised across c, their ε₂ is already over 1 at 0.3 eV, the lowest energy that is looked at, so no onset is given. A clear window, in which it stays under 1 just above the plasmon, is looked for only where the plasmon lies under 5 eV.", "At 633 nm (1.96 eV) the mean ε is 2.6 + 17i, which carries no surface plasmon at this wavelength, so that the quality −ε₁/ε₂ counts as 0, and a flat surface reflects 49%, as a mean over polarisations. By axis, ε is −0.12 + 16i across c and 8.1 + 19i along c.", "It reflects 40% at 450 nm, 45% at 550 nm and 50% at 650 nm, with a dip to 40% at 437 nm. In daylight that is a lightness L* of 73, with a* = 2 (red is positive and green negative) and b* = 6 (yellow is positive and blue negative), for a chroma of 6.", "An opaque piece absorbs 49% of sunlight (AM1.5G), and a free film 10 nm thick, with its ε averaged over directions, would pass 30% of daylight.", "A sphere of it in water, far smaller than the wavelength, has a cross-section for absorption, in μm² for each μm³, of 14 from 400 to 700 nm and 5.5 from 700 to 1350 nm, as means over photon energy. It has no strong, clear peak between 0.5 and 5 eV, but rises to 46 by 5 eV. The sphere's plasmon needs ε₁ near −3.5 and a small ε₂.", "From 800 to 2500 nm the transitions between bands give a mean ε₂ of 29. Within that range their ε₂ is 53 at 0.5 eV, 33 at 0.75 eV, 24 at 1 eV, 23 at 1.25 eV and 22 at 1.5 eV.", "From 5.67 eV to 6.77 eV, ε₁ is negative for one polarisation and positive for another, and that is the widest of several such stretches. But to count as hyperbolic it has to be larger in size than ε₂ in both, and no such range is 0.05 eV wide. Within that stretch it comes nearest at 6.19 eV, where ε is −0.50 + 7.5i across c and 0.55 + 8.4i along c.", "These values are from the mean of the spectra on several k-meshes, whose plasma energies are 3.2, 3.2 and 3.2 eV."]}], "notes_on_the_results": {"notes": ["The free electrons' plasma energy is 3.37 eV (3.7 across c and 2.7 along c). The plasmon is given for light polarised across c, where the crystal conducts best. That polarisation's ε₁ first rises through zero at 0.93 eV, but with an ε₂ of 24 that is too damped to count as a plasmon. The lowest zero that is sharp, or has little loss, is the plasmon at 20.50 eV.", "Up to 8 eV, the mean ε₂ of the transitions between bands has a local peak of 16 at 3.8 eV. For light polarised across c, the ε₂ of the transitions between bands is already over 1 at 0.3 eV, the lowest energy that is looked at, so no onset is given. A clear window, in which it stays under 1 just above the plasmon, is looked for only where the plasmon lies under 5 eV.", "At 633 nm, by axis, ε is −0.42 + 16i across c and 7.9 + 21i along c.", "The absorption of a small sphere of it in water has no strong, clear peak between 0.5 and 5 eV, but rises to 47 μm² per μm³ by 5 eV. The sphere's plasmon needs ε₁ near −3.5 and a small ε₂.", "From 7.13 eV to 8 eV, the highest that is looked at, ε₁ is negative for one polarisation and positive for another, and that is the widest of several such stretches. But to count as hyperbolic it has to be larger in size than ε₂ in both, and no such range is 0.05 eV wide. Within that stretch it comes nearest at 7.72 eV, where ε is 0.59 + 6.7i across c and −1.3 + 9.7i along c."]}, "run_times": {"this_property": ["Our DFT code, r²SCAN single point with independent-particle optics (8 atoms, 676 k-points, 123 bands, k·p interpolation between the k-points): 92 s on 4 vCPUs (AMD EPYC)."]}}